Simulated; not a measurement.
{"formula": "Ti6ZnAl5", "space_group": "Cmmm", "property": "magnetic moments under pressure", "method": {"name": "r²SCAN, from cells of slightly less and more volume with the shape and atoms relaxed, at 0 K", "program": "dft", "known_error": "In our tests of r²SCAN on three strongly magnetic metals, the net moment's fall with pressure was within 12% of the measured one in two of them, but three times too small in YFe₂, and in 29 crystals whose d ln m/d ln V was 1 or more, another meta-GGA found no magnetic order in half, and typically differed by a factor of two in the rest."}, "notes": ["The remaining notes are on the crystal's structure and ground state.", "r²SCAN can give a metal moments that are too large, or that the real one lacks, and can choose the wrong order."], "caution": "The crystal's structure or ground state is in some doubt; see the notes after the results.", "structure": {"cell": {"a": 3.939, "b": 11.859, "c": 8.23}, "sites": [["Ti", "4k", 0, 0, 0.2508], ["Ti", "8n", 0, 0.3333, 0.248], ["Zn", "2b", 0.5, 0, 0], ["Al", "2c", 0.5, 0, 0.5], ["Al", "4i", 0, 0.1651, 0], ["Al", "4j", 0, 0.1672, 0.5]], "relaxed_in": "r²SCAN", "starting_structure": "a calculated one from the Alexandria database"}, "values": {"log_moment_slope_with_log_volume": 2.69, "hydrostatic_bulk_modulus_GPa": 114}, "ground_state": {"method": "r²SCAN", "program": "dft", "energy_above_hull_meV_per_atom": 3, "magnetic_order": "antiferromagnetic", "kind_of_order_is_decided_in_this_method": false}, "notes_on_the_results": {"notes": ["With 2% less and more volume (steps of 0.02 in ln V), and the shape and atoms relaxed, in the same magnetic order, the pressure changes by +2.37 and −2.18 GPa, which is a bulk modulus of 114 GPa. Each 1% of volume changes a by 0.32%, b by 0.35% and c by 0.33%.", "The integral of the spin density's size, which is 0.37 μB per atom, changes by −5.40% when squeezed and by +5.38% when stretched, so d ln m/d ln V is 2.69.", "The remaining notes are on the crystal's structure and ground state.", "The magnetic order is undecided, since the lowest states are too close to rank with confidence.", "In its magnetic order, a distortion strains the crystal by up to 0.4% and shifts atoms by up to 0.01 Å, which is averaged out in the structure that is given."]}, "run_times": {"this_property": ["r²SCAN relaxation in a fixed cell, 7 runs (24 atoms, 240 k-points, spin-polarised): from 31 s (1 step) to 1.7 min (3 steps) on 16 vCPUs, summing to 6.2 min."]}}